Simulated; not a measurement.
{"formula": "MgVF6", "space_group": "P-1", "property": "lattice thermal conductivity", "of": {"temperature_K": 300}, "method": {"name": "the phonons' Boltzmann equation with three-phonon, four-phonon and isotope scattering but none by spins, and wave-like tunnelling between branches, on forces from r²SCAN+U", "program": "The DFT code, phono3py 4.13 and FourPhonon 1.3, with our own scripts for the force constants", "known_error": "Our test against measurement left out runs that failed such a check."}, "notes": ["The crystal is taken as perfectly ordered, and any mixing of its elements on one kind of site, as in a solid solution, would usually lower the conductivity, and greatly if their masses differ widely.", "The forces are those of the ferromagnetic state that was calculated, at 0 K. Heat that the spins carry is left out, and so is their scattering of phonons. That scattering would lower the lattice's part, above all where the spins are disordered. In our test at 300 K, MnF₂, MnO and MnTe, and NiO and Fe₂O₃ with a U, came out at 0.7 to 1.4 times their measured conductivities, but Cr₂O₃ at 3.4 times.", "An element's sites are numbered in the order in which the structure lists them.", "Wavevectors q are in the reciprocal axes of the conventional cell.", "The remaining notes are on the crystal's structure and ground state.", "In our tests on five chlorides and bromides, the gap in r²SCAN with a U was up to 1.5 eV too narrow. We have tested no fluoride, whose gap may be several eV too narrow.", "r²SCAN+U can choose the wrong magnetic order, or give one to a crystal that really has none.", "A U can give moments to a compound with one d electron that really has none, as it does the metal SrVO₃, and VO₂, whose ions really pair.", "With a U, an order of the d orbitals can distort a crystal far more than it really does."], "caution": "Some of these results are doubtful; see the notes after them.", "structure": {"cell": {"a": 5.068, "b": 5.091, "c": 5.312, "alpha": 62.1, "beta": 61.61, "gamma": 60.46}, "sites": [["Mg", "1a", 0, 0, 0], ["V", "1h", 0.5, 0.5, 0.5], ["F", "2i", 0.1528, 0.7409, 0.7437], ["F", "2i", 0.2662, 0.6446, 0.2533], ["F", "2i", 0.3612, 0.1617, 0.7358]], "relaxed_in": "r²SCAN+U (U = 1 eV on V)", "starting_structure": "a calculated one from the Materials Project"}, "values": {"conductivity_W_per_m_K": null}, "ground_state": {"method": "r²SCAN+U", "program": "dft", "energy_above_hull_meV_per_atom": 0, "magnetic_order": "ferromagnetic", "kind_of_order_is_decided_in_this_method": false}, "notes_on_the_results": {"notes": ["Those differ slightly, which adds to the error of any difference between the runs, and can by itself fail a check.", "The conductivity isn't settled, since the fitted force constants miss the cubic forces by 31.4%, where the limit is 25%. That is a failure of the fit, which in a magnet or a metal can come of the electrons changing their state as the atoms move.", "The solution itself came to 3.94 W/(m K), as a mean over directions. That and the figures below may be far off, and count as no values. The force constants were fitted to the forces in 178 randomly displaced supercells, with Born charges found by perturbation theory with PBEsol+U, on the crystal as relaxed in that, with a U of 2.4 eV on V.", "By direction, the solution came to 3.66 W/(m K) along a, 3.55 along b and 4.23 along c, and its principal values are 3.48, 3.64 and 4.71. The lowest lies 20° from the normal to a and c.", "The heat capacity is 2.69 MJ/(m³ K). In displacements as large as classical thermal motion's, the cubic forces are 19% of the harmonic ones. The strongest bonds set that figure, which says little of a loosely held atom. Over all the modes, most of which carry little heat, the phonons' widths are on average 3.3% of their frequencies. Four-phonon collisions make 20% of the scattering of those that carry the heat.", "Half of the heat is carried by phonons below 87 cm⁻¹, and nine tenths below 354, in a spectrum that reaches 740. Half is carried by free paths of over 5.5 nm, in modes that hold 4.2% of the heat capacity. Half is carried by phonons that are faster than 2.8 km/s, and half by those that live longer than 2.1 ps. These medians follow whichever modes still carry the heat, so more scattering can raise them.", "By frequency, in steps of 50 cm⁻¹ from zero, the shares of the heat are 23, 35, 12, 5, 4, 6, 5, 4 and 2%, with 4% above 450. By branch, counted from the lowest at each wavevector, the first 6 carry 27, 23, 13, 3, 4 and 3%, and the other 18 together 28%.", "These are the 8 modes with the largest shares of the heat on this mesh of 1,331 wavevectors, each with its number of equivalent wavevectors, its frequency, speed and lifetime, and their joint share: branch 3 at q = (0, 0, 1/11), ×2, 37 cm⁻¹, 5.4 km/s, 14 ps, 1.3%; branch 1 at q = (1/11, 1/11, 1/11), ×2, 25 cm⁻¹, 4.9 km/s, 13 ps, 1.1%; branch 2 at q = (0, 1/11, 0), ×2, 27 cm⁻¹, 4.9 km/s, 12 ps, 1.0%; branch 2 at q = (1/11, 0, 0), ×2, 30 cm⁻¹, 5.2 km/s, 9.6 ps, 0.9%; branch 1 at q = (1/11, 0, 0), ×2, 24 cm⁻¹, 4.7 km/s, 9.0 ps, 0.7%; branch 3 at q = (1/11, 1/11, 1/11), ×2, 31 cm⁻¹, 4.6 km/s, 9.1 ps, 0.7%; branch 2 at q = (1/11, 0, 1/11), ×2, 21 cm⁻¹, 2.5 km/s, 32 ps, 0.7%; branch 3 at q = (1/11, 0, 0), ×2, 30 cm⁻¹, 4.6 km/s, 8.5 ps, 0.6%. The modes nearest Γ also stand for the longer waves that the mesh misses, so their shares, and those of the lowest frequencies, depend on the mesh. The four-phonon rates are sampled at random, so the lifetime and share of a mode that is scattered mostly that way can be far off.", "It would be 27% higher without four-phonon scattering, the same with one isotope of each element, and 2% lower by relaxation times, which treat every collision as resisting the flow. Tunnelling between modes gives 13% of it, or 0.50 W/(m K), which is left out of the shares of the heat above. Our own correction for the longest sound waves, which phono3py's mesh samples poorly, gives 6% of the conductivity. In grains of 100 nm, whose walls scatter every phonon, it is 3.58 W/(m K), or 91% as much. That includes 0.50 W/(m K) of tunnelling, which was calculated again with the walls' scattering added to the modes' widths. Of the heat in those grains, tunnelling aside, half is carried below 94 cm⁻¹ and nine tenths below 369, and the lowest three branches carry 59%. With tunnelling, the conductivity within such a grain is 3.34 W/(m K) along a, 3.25 along b and 3.81 along c. Tunnelling isn't calculated again for the mean values without four-phonon scattering and with one isotope of each element, but is held at 0.50 W/(m K).", "By the fitted force constants, the lowest optical mode at Γ is 90 cm⁻¹, with 100% of its kinetic energy on F (47% on F2 and 42% on F3); and the lowest mode of the waves that double the cell, at q = (1/2, 0, 1/2), is 66 cm⁻¹, with 55% of its kinetic energy on F (30% on F1 and 22% on F3), 30% on V and 15% on Mg. A mode can be low because its atoms are heavy, so these shares needn't show which atom is held most loosely.", "A separate calculation of its harmonic spectrum, by frozen waves, found no imaginary mode at its own wavevectors.", "The remaining notes are on the crystal's structure and ground state.", "The crystal's relaxation began in space group R-3 with 8 atoms in the primitive cell, and didn't keep that symmetry.", "The magnetic order is undecided, since the lowest states are too close to rank with confidence.", "The gap depends on the order: in r²SCAN+U and on the same k-points, another state, with opposed spins and no net moment, has a gap that is 0.06 eV wider."]}, "run_times": {"this_property": ["Drawing of randomly displaced supercells: 1 s on 4 vCPUs (AMD EPYC).", "r²SCAN+U single point, 161 runs (spin-polarised): from 15 s (24 atoms, 24 k-points) to 4.3 min (40 atoms, 50 k-points) on 16 vCPUs (AMD EPYC), summing to 2.1 h.", "r²SCAN+U single point, 18 runs (24 atoms, 18 k-points, spin-polarised): 30 s to 1.9 min each on 4 vCPUs (AMD EPYC), summing to 21 min.", "r²SCAN+U single point, 3 runs (spin-polarised): from 98 s (40 atoms, 12 k-points) to 8.6 min (40 atoms, 16 k-points) on 16 vCPUs (AMD EPYC), summing to 16 min.", "PBEsol+U single point, 4 runs (8 atoms, spin-polarised): from 5 s (48 k-points, light settings) to 10 s (108 k-points) on 4 vCPUs (AMD EPYC), summing to 30 s.", "PBEsol+U search for the lowest filling of the orbitals, 2 runs (8 atoms, 3×3×3 k-mesh, spin-polarised, light settings): 5 to 26 s each on 4 vCPUs (AMD EPYC).", "PBEsol+U relaxation, 2 runs (8 atoms, spin-polarised): 15 s (108 k-points, 9 steps) and 17 s (7×7×7 k-mesh, 2 steps) on 16 vCPUs (AMD EPYC).", "PBEsol+U single point with band energies, 2 runs (8 atoms, 7×7×7 k-mesh, spin-polarised): 11 s (bands at 30 k-points) and 12 s (bands at 262 k-points) on 16 vCPUs.", "PBEsol+U DFPT permittivity and Born charges with their ground state (8 atoms, 6×6×6 k-mesh, further k-points of its own for the field's response, spin-polarised): 1.8 min on 16 vCPUs (AMD EPYC).", "phono3py and FourPhonon, phonon Boltzmann transport with three-phonon scattering and randomly sampled four-phonon processes, after a fit of force constants to given forces (8 atoms, 1,331 three-phonon q-points): 13 min on 16 vCPUs (AMD EPYC).", "Together these used 44 vCPU-hours."]}}